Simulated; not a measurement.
{"formula": "La2MgMnO6", "space_group": "C2/m", "property": "lattice thermal conductivity", "of": {"temperature_K": 300}, "method": {"name": "harmonic phonons by finite displacements in r²SCAN+U", "program": "Our DFT code for the forces and phonopy 4.13 for the interpolation, with our own scripts for the force constants and sums", "known_error": "In our tests of r²SCAN, 11 of 136 crystals with a measured structure had an imaginary mode, and in 7 crystals whose lowest mode was at 20i to 73i cm⁻¹, VASP's lay within 9 cm⁻¹ of it."}, "notes": ["Its magnetic state has less symmetry than its space group, as has any distortion that comes with it, which can split modes, and where it makes two kinds of one named point, the softer is listed.", "Wavevectors q are in the reciprocal axes of the conventional cell.", "The remaining notes are on the crystal's structure and ground state.", "In our tests on oxides, the gap in r²SCAN with a U missed measured ones by 0.5 eV on average, and was about as often too wide as too narrow.", "r²SCAN+U can choose the wrong magnetic order, or give one to a crystal that really has none."], "caution": "Some of these results are doubtful; see the notes after them.", "structure": {"cell": {"a": 9.481, "b": 5.462, "c": 5.527, "beta": 125.37}, "sites": [["La", "4i", 0.2496, 0, 0.7446], ["Mg", "2a", 0, 0, 0], ["Mn", "2d", 0, 0.5, 0.5], ["O", "4i", 0.2595, 0, 0.1898], ["O", "8j", 0.0376, 0.2573, 0.2979]], "relaxed_in": "r²SCAN+U (U = 1.7 eV on Mn)", "starting_structure": "a calculated one from the Alexandria database"}, "values": {"conductivity_W_per_m_K": null}, "ground_state": {"method": "r²SCAN+U", "program": "our DFT code", "energy_above_hull_meV_per_atom": 0, "magnetic_order": "antiferromagnetic"}, "notes_on_the_results": {"notes": ["No conductivity was calculated, since the Boltzmann equation needs every phonon to be real.", "There are imaginary modes at 1 of the 8 wavevectors that were calculated. The lowest calculated mode is 39i cm⁻¹ at the zone-boundary point q = (1, 0, 0). It has 56% of its kinetic energy on La and 44% on O. O moves furthest. So the crystal would distort at 0 K, unless zero-point motion prevents it. Heat can make such a structure stable, which harmonic phonons can't show."]}, "run_times": {"this_property": ["Our DFT code, r²SCAN+U single point, 151 runs (spin-polarised): from 12 s (20 atoms, 96 k-points) to 49 s (40 atoms, 48 k-points) on 16 vCPUs, summing to 72 min.", "Our DFT code, PBEsol+U single point (20 atoms, 36 k-points, spin-polarised): 14 s on 4 vCPUs (AMD EPYC).", "Our DFT code, PBEsol+U single point (20 atoms, 180 k-points, spin-polarised): 17 s on 16 vCPUs (AMD EPYC).", "Our DFT code, PBEsol+U relaxation (20 atoms, 36 k-points, spin-polarised, 6 steps): 14 s on 16 vCPUs (AMD EPYC).", "Our DFT code, PBEsol+U single point with band energies, 2 runs (20 atoms, 180 k-points, spin-polarised): 21 s (bands at 53 k-points) and 40 s (bands at 154 k-points) on 16 vCPUs (AMD EPYC).", "Our DFT code, PBEsol+U DFPT permittivity and Born charges with their ground state (20 atoms, 64 k-points, further k-points of its own for the field's response, spin-polarised): 48 s on 16 vCPUs (AMD EPYC).", "phonopy, phonon spectrum and thermal properties from given force constants (10 atoms): 5 s on 4 vCPUs (AMD EPYC).", "phonopy, phonon density of states from given force constants (10 atoms): 3 s on 4 vCPUs (AMD EPYC).", "Together these used 20 vCPU-hours."]}}